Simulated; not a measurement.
{"formula": "HfNi5P2", "space_group": "Immm", "property": "relaxed structure and formation energy", "method": {"name": "r²SCAN", "program": "dft", "known_error": "On compounds other than oxides and halides in our tests, it missed measured formation enthalpies by 0.06 eV per atom and volumes by 1.6% on average. Its competing phases and elements may have used any of our builds. Put on one zero, their energies agreed within 0.13 meV per atom in nine of ten, but about one magnetic run in fifty ended in another state."}, "notes": ["A learned potential took the relaxation's first steps, and DFT finished it. No distortion of lower symmetry was looked for, except any that an order of spins or orbitals brings, so the crystal may be unstable against one.", "The values with spin–orbit coupling rest on a further run, with no atom moved. All the others leave it out.", "The hull is built from a list of measured and predicted phases of these elements, in the same method. Most of those were relaxed by a learned potential and then loosely by DFT, which in a few left the potential's cell as it was.", "In our tests the cohesive energies of 22 transition metals missed by 0.4 eV per atom on average, and a compound carries its elements' errors in proportion.", "The states at the Fermi level are averaged over about 0.1 eV.", "A label such as Ni1 counts that element's sites, in the structure's order.", "The formation energy is relative to hcp Hf, ferromagnetic fcc Ni and black P (measured enthalpies usually start from red P or else from white P, which lies higher).", "Our list of phases has no other structure of this formula, so none was compared."], "values": {"formation_energy_eV_per_atom": -0.649, "energy_above_hull_meV_per_atom": 52, "cohesive_energy_eV_per_atom": 5.2, "band_gap_eV": 0.0, "states_at_fermi_level_per_eV_per_atom": 0.7, "unenhanced_sommerfeld_coefficient_mJ_per_K2_per_mol_of_atoms": 1.65, "density_g_per_cm3": 9.21, "volume_Å3_per_atom": 12.03, "magnetic_order": "none", "formation_energy_with_spin_orbit_eV_per_atom": -0.648, "band_gap_with_spin_orbit_eV": 0.0, "states_at_fermi_level_with_spin_orbit_per_eV_per_atom": 0.7, "dimensions_of_bonding": 3, "is_polar": false, "nearest_neighbours_Å": {"Ni–P": 2.12, "Hf–P": 2.75}, "neighbours": {"Hf": "4 P at 2.75 Å, 14 Ni (8 at 2.93, 2 at 3.19 and 4 at 3.23 Å) and 2 Hf at 3.55 Å", "Ni1": "2 P at 2.15 Å (180° apart), 8 Ni at 2.51 Å and 2 Hf at 3.19 Å", "Ni2": "3 P (1 at 2.12 and 2 at 2.34 Å), 6 Ni at 2.47 to 2.57 Å and 3 Hf (2 at 2.93 and 1 at 3.23 Å)", "P": "7 Ni (2 at 2.12, 1 at 2.15 and 4 at 2.34 Å) and 2 Hf at 2.75 Å"}, "lowest_mixture_of_other_formulas": [{"formula": "HfNi4P2", "space_group": "P4_2/mnm", "share_of_atoms": 0.875, "formation_energy_eV_per_atom": -0.801, "structure_is_from": "the Materials Project"}, {"formula": "Ni", "share_of_atoms": 0.125}], "energy_above_that_mixture_meV_per_atom": 52}, "structure": {"cell": {"a": 3.55, "b": 6.376, "c": 8.506}, "sites": [["Hf", "2a", 0, 0, 0], ["Ni", "2d", 0.5, 0, 0.5], ["Ni", "8l", 0, 0.194, 0.3513], ["P", "4j", 0.5, 0, 0.2476]], "relaxed_in": "r²SCAN", "before_relaxation": {"source": "a calculated one from the Alexandria database", "space_group": "Immm", "cell": {"a": 3.574, "b": 6.46, "c": 8.554}, "sites": [["Hf", "2a", 0, 0, 0], ["Ni", "2d", 0.5, 0, 0.5], ["Ni", "8l", 0, 0.1938, 0.3508], ["P", "4j", 0.5, 0, 0.2464]]}}, "notes_on_the_results": {"notes": ["Through its 4 P, Hf shares edges with 2 Hf and 4 Ni, and corners with 20 Ni. Through its 2 P, Ni1 shares corners with 4 Hf and 12 Ni (Ni–P–Ni 68 to 113°). Through its 3 P, Ni2 shares edges with 1 Hf and 3 Ni, and corners with 4 Hf and 12 Ni (Ni–P–Ni 68 to 136°).", "No lower state came from starting with parallel or opposed spins."]}, "run_times": {"relaxation_and_ground_state": ["The learned potential PET-OMat, first guess at the structure, which DFT may not use (8 atoms): 10 s on 4 vCPUs (AMD EPYC).", "r²SCAN single point, 10 runs (8 atoms): from 5 s (320 k-points, light settings) to 24 s (864 k-points) on 4 vCPUs, summing to 2.6 min.", "r²SCAN single point (16 atoms, 160 k-points, spin-polarised, light settings): 13 s on 16 vCPUs (AMD EPYC).", "r²SCAN relaxation (8 atoms, 432 k-points, 6 steps): 12 s on 16 vCPUs (AMD EPYC).", "r²SCAN single point with band energies (8 atoms, 576 k-points, bands at 356 k-points): 10 s on 16 vCPUs (AMD EPYC).", "r²SCAN single point with density of states (8 atoms, 256 k-points, 2,048-point k-mesh for the density of states): 12 s on 16 vCPUs (AMD EPYC).", "r²SCAN+SOC single point with density of states (8 atoms, 256 k-points, 2,048-point k-mesh for the density of states): 29 s on 16 vCPUs (AMD EPYC).", "Together these used 32 vCPU-minutes."]}}